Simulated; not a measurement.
{"formula": "RbGd2CuSe4", "space_group": "Cmcm", "property": "surface energy and band edges", "of": {"face": "(0 0 1)", "terminations": ["Se, with Gd at 0.70 Å beneath it as cut", "RbCuSe, with Se at 1.98 Å beneath it as cut"]}, "method": {"name": "r²SCAN+rVV10 on a slab, with HSE06 for the band edges that are marked so", "program": "dft", "known_error": "Magnets with a gap are untested, and on ten faces of other crystals ionisation energies were on average 0.8 eV too low in r²SCAN and 0.4 eV off in HSE06, and up to 1.7 and 1.1 too low."}, "notes": ["The slab was started in the crystal's magnetic order, and no other was tried at the face.", "The moments are sizes, for each element's outermost atoms, however deep those lie. Each is within a sphere whose radius is about 0.4 of its atom's shortest bond, so a change in that bond at the face changes the value by that alone.", "The cut breaks 10.2 Rb–Se (3.40 to 3.91 Å), 3.4 Cu–Se (2.45 Å) and 3.4 Gd–Se (2.84 Å) bonds per nm², for the two new faces together.", "The slab's two sides differ, so its energy and stress are their means, and any pair of numbers is in the order of the terminations.", "The slab's atoms weren't shaken in DFT, so any distortion that orders the orbitals at the face may have been missed. In our tests with a U on six faces whose ions have a choice of orbitals, shaking lowered two surface energies, by 12 and 23%.", "The slab is bare and stoichiometric. A learned potential (PET-OMat, with Tb for Gd) chose its cut and starting positions, from which r²SCAN+rVV10 relaxed it, with its middle held. A reconstruction may have been missed.", "The remaining notes are on the crystal's structure and ground state.", "r²SCAN+rVV10 can choose the wrong magnetic order, or give one to a crystal that really has none."], "caution": "The crystal's structure or ground state is in some doubt; see the notes after the results.", "structure": {"cell": {"a": 4.139, "b": 14.245, "c": 14.341}, "sites": [["Rb", "4c", 0, 0.1089, 0.25], ["Gd", "8f", 0, 0.3655, 0.0627], ["Cu", "4c", 0, 0.8372, 0.25], ["Se", "4a", 0, 0, 0], ["Se", "4c", 0, 0.4293, 0.25], ["Se", "8f", 0, 0.2633, 0.6117]], "relaxed_in": "r²SCAN+rVV10", "starting_structure": "a measured one from the Crystallography Open Database", "slab": {"atoms": 32, "thickness_A": 28.7, "surface_cell": {"a": 4.14, "b": 7.42, "gamma": 73.8}}}, "values": {"mean_surface_energy_J_per_m2": 0.58, "ionisation_energy_eV": [5.09, 4.11], "electron_affinity_eV": [4.01, 3.03], "ionisation_energy_hse06_eV": [5.5, 4.61], "electron_affinity_hse06_eV": [3.81, 2.92], "mean_tensile_surface_stress_averaged_over_directions_N_per_m": 0.2, "outer_atoms_move_out_from_slab_middle_A": [{"Se": 0.01}, {"Rb": -0.05, "Cu": -0.37, "Se": 0.12}], "moment_within_spheres_of_topmost_atoms_μB": [{"Gd": 6.97}, {"Gd": 6.99}], "their_moment_within_spheres_in_the_crystal_μB": [{"Gd": 6.98}, {"Gd": 6.98}]}, "ground_state": {"method": "r²SCAN+rVV10", "program": "dft", "energy_above_hull_meV_per_atom": 0, "magnetic_order": "antiferromagnetic"}, "notes_on_the_results": {"notes": ["Another cut of this face gives 0.61 J/m².", "The remaining notes are on the crystal's structure and ground state.", "At its size, the gap in r²SCAN+rVV10 is typically 20 to 40% too narrow, by our tests, and can be under half the real one."]}, "run_times": {"this_property": ["The learned potential PET-OMat, first guess at the structure, which DFT may not use (16 atoms): 9 s on 4 vCPUs (AMD EPYC).", "The learned potential PET-OMat, screening and relaxations of candidate slabs, 4 runs (at most 96 atoms): from 42 s (1 face) to 8.2 min (14 faces) on 16 vCPUs (AMD EPYC), summing to 12 min.", "r²SCAN+rVV10 single point, 18 runs (spin-polarised): from 19 s (16 atoms, 15 k-points, cell with vacuum) to 9.7 min (64 atoms, 42 k-points, cell with vacuum) on 16 vCPUs, summing to 42 min.", "r²SCAN+rVV10 single point, 3 runs (16 atoms, spin-polarised): from 39 s (9 k-points, cell with vacuum) to 1.7 min (30 k-points) on 4 vCPUs (Intel Xeon), summing to 3.7 min.", "r²SCAN+rVV10 relaxation in a fixed cell, 7 runs (spin-polarised, cell with vacuum): from 22 s (16 atoms, 16 k-points, 5 steps) to 7.9 min (64 atoms, 12 k-points, 7 steps) on 16 vCPUs, summing to 22 min.", "r²SCAN+rVV10 relaxation in a fixed cell (128 atoms, 4 k-points, spin-polarised, cell with vacuum, 6 steps): 14 min on 32 vCPUs (Intel Xeon).", "r²SCAN+rVV10 single point with band energies, 4 runs (spin-polarised, cell with vacuum): from 96 s (32 atoms, 15 k-points, bands at 32 k-points) to 18 min (128 atoms, 4 k-points, bands at 12 k-points) on 16 vCPUs (AMD EPYC), summing to 31 min.", "r²SCAN+rVV10 single point with band energies (16 atoms, 20 k-points, bands at 1 k-point, spin-polarised): 73 s on 4 vCPUs (Intel Xeon).", "HSE06 single point, 4 runs (spin-polarised): from 75 s (16 atoms, 9 k-points, cell with vacuum) to 13 min (32 atoms, 8 k-points, cell with vacuum) on 16 vCPUs, summing to 23 min.", "HSE06 single point, out of memory (80 atoms, 4 k-points, spin-polarised, cell with vacuum): 25 s on 16 vCPUs (AMD EPYC).", "Together these used 42 vCPU-hours.", "These runs were for 4 cuts of its faces together."]}}